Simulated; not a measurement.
{"conductor": "MoP (WC type)", "space_group": "P-6m2 (187)", "shape": "a free-standing (0001) film with both faces ending in Mo", "atoms_in_the_bare_cut's_repeat": "Mo8P7", "nominal_thickness_nm_at_r²SCAN's_lattice": 2.39, "series": ["The (0001) films of MoP (WC type) with both faces ending in Mo"], "about": "The ballistic conductance counts the channels that are open along the current, with the atoms at rest. It's the most that this perfect periodic structure could pass, with ideal contacts, and isn't a resistivity: a real line conducts far less once it's longer than a mean free path, and roughness can scatter its surface's states most.", "method": "Plane-wave PAW DFT in VASP, in r²SCAN, PBEsol, RPBE and PBEsol+SOC, at 450 eV, with the datasets P and Mo_pv, about 15 Å of vacuum and no dipole correction. The structure is r²SCAN's, and in PBEsol and RPBE it's scaled evenly to that method's own bulk volume, without being relaxed again. PBEsol+SOC adds spin–orbit coupling to PBEsol's converged potential, without further self-consistency. The self-consistent run, which gives the work function, has a Gaussian smearing of 0.06 eV, and k-points that span 60 Å or more. In its fixed potential we took the bands and their slopes at 536 k-points in r²SCAN, on a mesh that is 2 times as fine near the Fermi level. Our own script then continued each level linearly across its cell of that mesh, found the chemical potential at 300 K, and averaged the number of open channels over the electrons' energies. The bulk's values are calculated likewise, along the same direction. The nominal thickness is that of a layer that holds the conductor's atoms at the bulk's mean volume for an atom. The excess energy is at 0 K, over as much of the bulk crystal as its atoms make, with the rest as Mo metal. That is a lower bound, as the conductor may form a richer compound before it can stand beside that element. 1 fΩ m² is 10⁻¹⁵ Ω m², and one quantum is 77.5 µS.", "structure_found_by": "It's a flat cut through the crystal. It keeps r²SCAN's bulk lattice along its plane, in the shortest repeat. PBEsol relaxed all its atoms, both as cut and from a shaken start with no symmetry. The shaken one ended no lower, to within 6 meV, so r²SCAN then relaxed the other. Longer repeats and other packings weren't searched, so it needn't be the lowest form, and a real film might reconstruct or break up. r²SCAN's relaxation has 0.1 eV of smearing, and k-points that span 40 Å or more. With those it also tried a start with parallel moments and one with mixed signs. No moment of 0.1 μB stayed that lowers the cell by 3 meV, so the final runs start with no spin.", "tests": "Our sums gave free electrons' exact conductance within 1% in one, two and three dimensions, but they can miscount at a node or a small gap, usually upwards, unless the mesh there is very fine. Several metals' bulk conductances are within about 1% of those that a second code, our DFT code, gave by another method, and CoSi's and CuAl2's within 3%. A finer mesh moved most tested bulks' by at most about 1%. In seven films, of Cu, Ru, Mo, NiAl, MoP, CoSi and NbAs, a cutoff of 600 eV, 5 Å more vacuum, denser k-points or a finer mesh for the bands moved r²SCAN's conductance by at most 1.1%, its excess energy by 0.4% and its work function by 0.03 eV (0.7%). ", "lab_check": "The conductance hasn't been checked against measurements. The work functions missed our check, on 24 clean faces of ten elements, in films of 1.5 nm or more, against Derry, Kern and Worth's recommended values (as arXiv:1902.07811 quotes them). On average r²SCAN's were 0.28 eV (5.9%) off, PBEsol's 0.20 eV (4.2%) and RPBE's 0.41 eV (8.7%), mostly too low, where our mark was 5%. Their changes between faces were 38 to 43% off, against a mark of 35%, though about 89% had the right sign.", "results": {"r²SCAN": {"ballistic_conductance_along": {"[11-20]": {"in_quanta_of_2e2_over_h_per_nm_of_width": 17.7, "per_area_of_the_cross_section_per_fOhm_m2": 0.577, "the_bulk's_per_fOhm_m2": 0.6, "over_the_bulk's": 0.962, "quanta_with_the_chemical_potential_shifted_by_eV": {"-0.2": 17.6, "-0.1": 17.9, "+0.1": 16.7, "+0.2": 16.4}, "conductivity_over_the_bulk's_if_all_states_had_one_lifetime": 0.637}, "[1-100]": {"in_quanta_of_2e2_over_h_per_nm_of_width": 17.9, "per_area_of_the_cross_section_per_fOhm_m2": 0.582, "the_bulk's_per_fOhm_m2": 0.593, "over_the_bulk's": 0.981, "quanta_with_the_chemical_potential_shifted_by_eV": {"-0.2": 17.9, "-0.1": 18.1, "+0.1": 16.9, "+0.2": 16.6}, "conductivity_over_the_bulk's_if_all_states_had_one_lifetime": 0.637}}, "density_of_states_at_the_chemical_potential_per_eV_and_atom_of_the_conductor": 0.488, "the_bulk's_density_of_states": 0.369, "work_function_eV": 4.12, "excess_energy_eV_per_atom": 0.251, "excess_energy_per_nominal_surface_J_m2": 3.33}, "PBEsol": {"lengths_scaled_by": 0.993, "ballistic_conductance_along": {"[11-20]": {"in_quanta_of_2e2_over_h_per_nm_of_width": 19.2, "per_area_of_the_cross_section_per_fOhm_m2": 0.628, "the_bulk's_per_fOhm_m2": 0.628, "over_the_bulk's": 1.0, "quanta_with_the_chemical_potential_shifted_by_eV": {"-0.2": 19.2, "-0.1": 19.0, "+0.1": 18.2, "+0.2": 17.3}, "conductivity_over_the_bulk's_if_all_states_had_one_lifetime": 0.652}, "[1-100]": {"in_quanta_of_2e2_over_h_per_nm_of_width": 19.4, "per_area_of_the_cross_section_per_fOhm_m2": 0.634, "the_bulk's_per_fOhm_m2": 0.62, "over_the_bulk's": 1.02, "quanta_with_the_chemical_potential_shifted_by_eV": {"-0.2": 19.5, "-0.1": 19.2, "+0.1": 18.3, "+0.2": 17.4}, "conductivity_over_the_bulk's_if_all_states_had_one_lifetime": 0.652}}, "density_of_states_at_the_chemical_potential_per_eV_and_atom_of_the_conductor": 0.538, "the_bulk's_density_of_states": 0.384, "work_function_eV": 4.17, "excess_energy_eV_per_atom": 0.26, "excess_energy_per_nominal_surface_J_m2": 3.49}, "RPBE": {"lengths_scaled_by": 1.0061, "ballistic_conductance_along": {"[11-20]": {"in_quanta_of_2e2_over_h_per_nm_of_width": 18.7, "per_area_of_the_cross_section_per_fOhm_m2": 0.605, "the_bulk's_per_fOhm_m2": 0.604, "over_the_bulk's": 1.0, "quanta_with_the_chemical_potential_shifted_by_eV": {"-0.2": 18.6, "-0.1": 18.6, "+0.1": 17.5, "+0.2": 16.9}, "conductivity_over_the_bulk's_if_all_states_had_one_lifetime": 0.66}, "[1-100]": {"in_quanta_of_2e2_over_h_per_nm_of_width": 18.9, "per_area_of_the_cross_section_per_fOhm_m2": 0.61, "the_bulk's_per_fOhm_m2": 0.597, "over_the_bulk's": 1.02, "quanta_with_the_chemical_potential_shifted_by_eV": {"-0.2": 18.8, "-0.1": 18.8, "+0.1": 17.7, "+0.2": 17.1}, "conductivity_over_the_bulk's_if_all_states_had_one_lifetime": 0.66}}, "density_of_states_at_the_chemical_potential_per_eV_and_atom_of_the_conductor": 0.558, "the_bulk's_density_of_states": 0.408, "work_function_eV": 3.92, "excess_energy_eV_per_atom": 0.224, "excess_energy_per_nominal_surface_J_m2": 2.93}, "PBEsol+SOC": {"lengths_scaled_by": 0.993, "ballistic_conductance_along": {"[11-20]": {"in_quanta_of_2e2_over_h_per_nm_of_width": 19.0, "per_area_of_the_cross_section_per_fOhm_m2": 0.62, "the_bulk's_per_fOhm_m2": 0.627, "over_the_bulk's": 0.989, "quanta_with_the_chemical_potential_shifted_by_eV": {"-0.2": 19.1, "-0.1": 18.6, "+0.1": 18.1, "+0.2": 17.4}, "conductivity_over_the_bulk's_if_all_states_had_one_lifetime": 0.644}, "[1-100]": {"in_quanta_of_2e2_over_h_per_nm_of_width": 19.1, "per_area_of_the_cross_section_per_fOhm_m2": 0.625, "the_bulk's_per_fOhm_m2": 0.619, "over_the_bulk's": 1.01, "quanta_with_the_chemical_potential_shifted_by_eV": {"-0.2": 19.3, "-0.1": 18.8, "+0.1": 18.2, "+0.2": 17.6}, "conductivity_over_the_bulk's_if_all_states_had_one_lifetime": 0.644}}, "density_of_states_at_the_chemical_potential_per_eV_and_atom_of_the_conductor": 0.534, "the_bulk's_density_of_states": 0.385}}, "agreement_on_the_conductance_per_area": {"[11-20]": {"range_across_methods_as_percent_of_their_mean": 9, "it_is": "within 3% of the bulk's in at least one method"}, "[1-100]": {"range_across_methods_as_percent_of_their_mean": 9, "it_is": "within 3% of the bulk's in at least one method"}}, "inside_the_film": {"about": "In r²SCAN. The shares of the conductance along [11-20] weigh each state by its projections on the atoms' spheres, which favour d orbitals.", "layers": 15, "spacings_of_the_top_layers_in_the_bulk_and_here_A": [[1.59, 1.392], [1.59, 1.685], [1.59, 1.574]], "percent_of_the_conductance_by_layer_from_the_top": [["Mo", 13.4], ["P", 0.5], ["Mo", 14.4], ["P", 0.7], ["Mo", 10.4], ["P", 0.8], ["Mo", 9.3], ["P", 0.9], ["Mo", 9.3], ["P", 0.8], ["Mo", 10.4], ["P", 0.7], ["Mo", 14.4], ["P", 0.5], ["Mo", 13.4]]}, "structure_in_r²SCAN": {"repeat_A": [[3.2359, 0.0, 0.0], [1.618, 2.8024, 0.0]], "currents'_directions": {"[11-20]": [1.0, 0.0, 0.0], "[1-100]": [0.0, -1.0, 0.0]}, "atoms_A": [["Mo", 0.0, 0.0, 7.611], ["P", 1.618, 0.934, 9.003], ["Mo", 0.0, 0.0, 10.688], ["P", 1.618, 0.934, 12.262], ["Mo", 0.0, 0.0, 13.874], ["P", 1.618, 0.934, 15.465], ["Mo", 0.0, 0.0, 17.058], ["P", 1.618, 0.934, 18.65], ["Mo", 0.0, 0.0, 20.242], ["P", 1.618, 0.934, 21.835], ["Mo", 0.0, 0.0, 23.426], ["P", 1.618, 0.934, 25.038], ["Mo", 0.0, 0.0, 26.612], ["P", 1.618, 0.934, 28.297], ["Mo", 0.0, 0.0, 29.689]]}, "run_times": ["r²SCAN relaxation of a bulk crystal, in VASP, 4 runs (1 to 2 atoms): 13 to 80 s each on 16 vCPUs (AMD EPYC).", "r²SCAN bands of a bulk crystal, in VASP (2 atoms): 307 s on 16 vCPUs (AMD EPYC).", "PBEsol relaxation of a bulk crystal, in VASP, 4 runs (1 to 2 atoms): 6 to 25 s each on 16 vCPUs (AMD EPYC).", "PBEsol bands of a bulk crystal, in VASP (2 atoms): 85 s on 16 vCPUs (Intel Xeon).", "RPBE relaxation of a bulk crystal, in VASP, 4 runs (1 to 2 atoms): 9 to 28 s each on 16 vCPUs (AMD EPYC).", "RPBE bands of a bulk crystal, in VASP (2 atoms): 112 s on 16 vCPUs (AMD EPYC).", "PBEsol bands with spin–orbit coupling of a bulk crystal, in VASP (2 atoms): 344 s on 16 vCPUs (AMD EPYC).", "PBEsol relaxation of a film, in VASP, 2 runs (15 atoms): 321 to 1,147 s each on 16 vCPUs (AMD EPYC).", "r²SCAN relaxation of a film, in VASP (15 atoms): 1,036 s on 16 vCPUs (AMD EPYC).", "r²SCAN single point of a film, in VASP, 2 runs (15 atoms): 765 to 1,282 s each on 16 vCPUs (AMD EPYC).", "r²SCAN bands of a film, in VASP (15 atoms): 5,398 s on 16 vCPUs (AMD EPYC).", "r²SCAN single point of a bulk crystal, in VASP, 2 runs (1 to 2 atoms): 17 to 59 s each on 16 vCPUs (AMD EPYC, Intel Xeon).", "PBEsol bands of a film, in VASP (15 atoms): 2,060 s on 16 vCPUs (AMD EPYC).", "PBEsol single point of a bulk crystal, in VASP, 2 runs (1 to 2 atoms): 12 to 16 s each on 16 vCPUs (AMD EPYC, Intel Xeon).", "RPBE bands of a film, in VASP (15 atoms): 2,204 s on 16 vCPUs (Intel Xeon).", "RPBE single point of a bulk crystal, in VASP, 2 runs (1 to 2 atoms): 9 to 16 s each on 16 vCPUs (AMD EPYC).", "PBEsol bands with spin–orbit coupling of a film, in VASP (15 atoms): 9,913 s on 16 vCPUs (AMD EPYC)."]}